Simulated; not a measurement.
{"formula": "Zr2TiAuO", "space_group": "P4/mmm", "property": "relaxed structure and formation energy", "method": {"name": "r²SCAN", "program": "our DFT code", "known_error": "On compounds other than oxides and halides in our tests, it missed measured formation enthalpies by 0.06 eV per atom and volumes by 1.6% on average. Its competing phases and elements may have used any of our builds. Put on one zero, their energies agreed within 0.13 meV per atom in nine of ten, but about one magnetic run in fifty ended in another state."}, "notes": ["A learned potential took the relaxation's first steps, and DFT finished it. No distortion of lower symmetry was looked for, except any that an order of spins or orbitals brings, so the crystal may be unstable against one.", "The values with spin–orbit coupling rest on a further run, with no atom moved and the spins started along c. All the others leave it out. In our tests on six compounds, our DFT code and VASP differed by 0.01 eV per atom on average in the coupling's effect on the formation energy.", "The hull is built from a list of measured and predicted phases of these elements, in the same method. Most of those were relaxed by a learned potential and then loosely by DFT, which in a few left the potential's cell as it was.", "In our tests the cohesive energies of 22 transition metals missed by 0.4 eV per atom on average, and a compound carries its elements' errors in proportion.", "The states at the Fermi level are averaged over about 0.1 eV.", "Our list of phases has no other structure of this formula, so none was compared.", "r²SCAN can give a metal moments that are too large, or that the real one lacks, and can choose the wrong order."], "caution": "Some of these results are doubtful; see the notes after them.", "values": {"formation_energy_eV_per_atom": -1.399, "energy_above_hull_meV_per_atom": 45, "cohesive_energy_eV_per_atom": 5.86, "band_gap_eV": 0.0, "states_at_fermi_level_per_eV_per_atom": 0.48, "unenhanced_sommerfeld_coefficient_mJ_per_K2_per_mol_of_atoms": 1.13, "density_g_per_cm3": 9.02, "volume_Å3_per_atom": 16.31, "magnetic_order": "antiferromagnetic", "kind_of_order_is_decided_in_this_method": true, "net_moment_μB_per_formula_unit": 0.0, "formation_energy_with_spin_orbit_eV_per_atom": -1.418, "band_gap_with_spin_orbit_eV": 0.0, "states_at_fermi_level_with_spin_orbit_per_eV_per_atom": 0.49, "dimensions_of_bonding": 3, "is_polar": false, "nearest_neighbours_Å": {"Ti–O": 2.04, "Zr–O": 2.23, "Zr–Au": 3.03}, "neighbours": {"Zr": "2 O at 2.23 Å (180° apart), 4 Ti at 3.03 Å, 4 Au at 3.03 Å and 4 Zr at 3.16 Å", "Ti": "2 O at 2.04 Å (180° apart), 8 Zr at 3.03 Å and 4 Au at 3.16 Å", "Au": "8 Zr at 3.03 Å and 4 Ti at 3.16 Å [cuboctahedron]", "O": "2 Ti at 2.04 Å and 4 Zr at 2.23 Å [OTi₂Zr₄ octahedron]"}, "lowest_mixture_of_other_formulas": [{"formula": "ZrTi2O", "space_group": "Cmmm", "share_of_atoms": 0.4, "formation_energy_eV_per_atom": -1.557, "structure_is_from": "the Materials Project"}, {"formula": "ZrAu", "space_group": "P4/nmm", "share_of_atoms": 0.4, "formation_energy_eV_per_atom": -0.599, "structure_is_by_analogy": true}, {"formula": "ZrO", "space_group": "P-62m", "share_of_atoms": 0.2, "formation_energy_eV_per_atom": -2.905, "structure_is_by_analogy": true}], "energy_above_that_mixture_meV_per_atom": 45}, "structure": {"cell": {"a": 4.467, "c": 4.088}, "sites": [["Zr", "2e", 0, 0.5, 0.5], ["Ti", "1a", 0, 0, 0], ["Au", "1c", 0.5, 0.5, 0], ["O", "1b", 0, 0, 0.5]], "relaxed_in": "r²SCAN", "before_relaxation": {"source": "a calculated one from the Alexandria database", "space_group": "P4/mmm", "cell": {"a": 4.515, "c": 4.067}, "sites": [["Zr", "2e", 0, 0.5, 0.5], ["Ti", "1a", 0, 0, 0], ["Au", "1c", 0.5, 0.5, 0], ["O", "1b", 0, 0, 0.5]]}}, "notes_on_the_results": {"notes": ["The formation energy is relative to ω-Zr (lower in r²SCAN than its usual form), ω-Ti (lower in r²SCAN than its usual form), fcc Au and O₂ molecules.", "In its magnetic order, a distortion strains the crystal by up to 0.2%, which is averaged out in the structure that is given."]}, "run_times": {"relaxation_and_ground_state": ["The learned potential PET-MAD, first guess at the structure, which DFT may not use (5 atoms): 10 s on 4 vCPUs (Intel Xeon).", "Our DFT code, r²SCAN single point, 10 runs: from 6 s (5 atoms, 384 k-points, light settings) to 21 s (10 atoms, 192 k-points, spin-polarised, light settings) on 4 vCPUs (AMD EPYC), summing to 2.2 min.", "Our DFT code, r²SCAN single point, 2 runs (spin-polarised): 18 s (10 atoms, 512 k-points) and 20 s (20 atoms, 96 k-points, light settings) on 16 vCPUs (AMD EPYC).", "Our DFT code, r²SCAN relaxation (5 atoms, 432 k-points, spin-polarised, 5 steps): 11 s on 4 vCPUs (AMD EPYC).", "Our DFT code, r²SCAN relaxation, 2 runs (10 atoms, spin-polarised): 15 s (216 k-points, 5 steps) and 23 s (512 k-points, 4 steps) on 16 vCPUs (AMD EPYC).", "Our DFT code, r²SCAN single point with band energies (10 atoms, 512 k-points, bands at 247 k-points, spin-polarised): 33 s on 16 vCPUs (AMD EPYC).", "Our DFT code, r²SCAN single point with density of states (10 atoms, 128 k-points, 1,024-point k-mesh for the density of states, spin-polarised): 14 s on 16 vCPUs (AMD EPYC).", "Our DFT code, r²SCAN+SOC single point with density of states (10 atoms, 128 k-points, 1,024-point k-mesh for the density of states): 47 s on 16 vCPUs (AMD EPYC).", "Together these used 56 vCPU-minutes."]}}